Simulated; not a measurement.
{"material": "amorphous As₁₉Te₈₁", "family": "selector and phase-change alloys", "design": {"base": "Te", "second": "As", "second_percent": 19, "third": null, "third_percent": 0, "fourth": null, "fourth_percent": 0}, "nominal_atomic_percent": {"As": 19.0, "Te": 81.0}, "method": "One cell of this glass, which learned potentials quenched from the melt and DFT then relaxed. One cell's values scatter about the glass's. The melts were cooled under a load, which was chosen to bring six trial glasses near their measured densities. So fast a quench leaves more disorder than a real glass has, and the composition may really crystallise or unmix. VASP then calculated the cells in r²SCAN+rVV10 at one k-point, without spin. A cell counts as relaxed if no force is over 0.15 eV/Å. A learned potential proposes how the ions follow a strain or a field, and directions in which it slides are pinned. That can leave one cell's modulus a fifth too high. The moduli are Voigt's averages, an upper bound. Neighbours are counted within 0.4 Å of the sum of their covalent radii but not across four-membered rings, and their means are over the atoms. The mean bond length averages each kind of bond's median. The formation energy is from the elements' crystals and molecules, whose runs had their own cutoff and k-meshes, with no correction. The electrons' responses are plain r²SCAN's. The spectrum is of independent electrons on a finer mesh, with the empty bands raised by HSE06's shift. Tauc's line is fitted where α is 100,000 to 400,000 per cm. The index is at 1550 nm, from that spectrum alone. The index leaves out the defects' absorption, below the Tauc gap or under 0.25 eV in r²SCAN. A nearly gapless cell's index can be a fifth from the others'.", "check_against_measurements": {"summary": "Against measurements on chalcogenide films and glasses, this method's mean error, and its root-mean-square error in a change, were: density 3% low and 4% (32 cases, and 1 with no value); Young's modulus 14% low and 20% (32 cases); index 7% high and 11% (18 cases); dielectric constant κ 4% high and 24% (8 cases, and 2 with no value); Tauc gap 22% low and 29% (27 cases). Over amorphous materials of all sorts, they were 1% high and 2% for 50 bond lengths, and 1% high and 13% for 53 coordination numbers. Between like materials the Tauc gap did no better than predicting no change. There were too few cases to judge dielectric constant κ. No formation energy or thermal conductivity was compared.", "properties": {"density": {"bar": "met", "least_change_taken_as_resolved": "10%"}, "Young's modulus": {"bar": "missed, with an error in a change of 20%, against a bar of 13% and 44% for predicting no change", "least_change_taken_as_resolved": "22%"}, "refractive index": {"bar": "missed, with an error in a change of 11%, against a bar of 3.5% and 22% for predicting no change", "least_change_taken_as_resolved": "13%"}, "mean bond length": {"bar": "missed, with an error in a change of 2.7% among films, against a bar of 2% and 22% for predicting no change", "least_change_taken_as_resolved": "4%"}, "mean coordination number": {"bar": "missed, with an error in a change of 13% (15% among films), against a bar of 10% and 69% for predicting no change", "least_change_taken_as_resolved": "17%"}}, "failed": {"Tauc gap, between like materials": "an error in a change of 29%, against a bar of 9% and 24% for predicting no change"}}, "atoms_in_the_cell": {"As": 18, "Te": 79}, "density_g_per_cm3": 5.625, "youngs_modulus_gpa": 17.632, "mean_coordination": 2.454, "mean_bond_length_angstrom": 2.774, "formation_energy_ev_per_atom": 0.123, "bulk_modulus_gpa": 15.752, "shear_modulus_gpa": 6.712, "failures": [], "structure_from_the_learned_potential": {"cubic_cell_side_angstrom": 14.803, "positions_angstrom": {"As": [[1.509, 4.756, 3.556], [14.085, 8.161, 0.734], [9.007, 9.167, 12.975], [7.637, 10.048, 0.021], [6.131, 13.524, 0.272], [14.191, 10.362, 1.848], [13.895, 3.63, 10.215], [7.797, 11.044, 5.69], [3.698, 1.606, 11.234], [13.729, 14.359, 4.532], [6.788, 8.831, 5.085], [0.628, 2.392, 8.658], [12.467, 9.753, 3.541], [4.236, 10.845, 10.724], [13.136, 0.406, 11.799], [8.532, 4.233, 3.433], [1.537, 7.983, 14.546], [12.144, 1.861, 10.047]], "Te": [[1.567, 1.465, 5.591], [4.425, 4.878, 9.254], [6.068, 4.544, 2.553], [7.343, 5.172, 10.782], [9.109, 6.693, 13.86], [1.052, 7.416, 10.815], [6.865, 7.134, 0.974], [3.827, 8.243, 10.384], [3.531, 5.414, 5.18], [14.359, 12.843, 13.473], [1.729, 12.35, 6.981], [4.934, 6.396, 13.828], [6.327, 13.963, 8.7], [0.191, 10.018, 9.499], [7.044, 13.51, 11.324], [5.227, 1.888, 8.945], [3.343, 14.055, 5.51], [2.805, 7.799, 2.054], [4.388, 2.24, 0.328], [2.201, 5.462, 7.627], [12.155, 11.639, 14.791], [9.109, 6.791, 3.417], [2.096, 13.181, 2.203], [1.679, 0.418, 10.001], [8.515, 12.601, 14.503], [14.603, 8.079, 6.139], [10.443, 3.059, 12.134], [2.013, 1.223, 13.876], [10.021, 13.758, 9.584], [12.461, 4.573, 8.087], [7.781, 1.077, 3.511], [14.316, 11.898, 5.375], [13.65, 0.552, 7.991], [1.761, 11.657, 14.638], [8.32, 11.473, 3.124], [7.107, 1.163, 0.544], [13.769, 3.495, 1.645], [12.438, 2.698, 3.988], [10.301, 10.624, 6.351], [1.749, 11.609, 11.087], [5.974, 3.951, 13.1], [5.198, 10.362, 13.916], [4.787, 11.411, 8.192], [11.811, 5.315, 0.873], [8.038, 2.504, 10.49], [10.694, 6.705, 5.682], [5.322, 2.303, 4.275], [13.254, 6.316, 12.282], [10.755, 0.846, 2.235], [14.545, 4.237, 5.507], [9.618, 3.63, 0.965], [8.867, 9.794, 9.021], [1.294, 9.629, 3.664], [10.447, 13.561, 6.675], [4.526, 10.425, 1.879], [10.821, 0.404, 13.07], [2.515, 5.078, 11.91], [11.325, 9.763, 10.228], [1.94, 2.222, 2.946], [12.839, 7.315, 8.234], [11.39, 13.324, 3.754], [14.362, 2.423, 12.988], [12.345, 12.381, 9.979], [5.757, 12.924, 2.844], [4.412, 14.044, 12.232], [13.165, 7.165, 3.919], [7.05, 4.201, 6.29], [12.785, 9.006, 13.423], [3.489, 8.834, 7.51], [1.216, 5.358, 14.425], [4.503, 10.112, 4.962], [10.989, 1.743, 6.736], [7.179, 8.769, 11.163], [10.658, 6.271, 11.252], [10.476, 9.651, 1.908], [8.195, 1.619, 6.459], [6.195, 7.6, 7.392], [8.743, 5.986, 7.722], [14.432, 14.399, 1.967]]}}, "structure_relaxed_by_dft": {"cubic_cell_side_angstrom": 14.998, "positions_angstrom": {"As": [[1.306, 4.793, 3.657], [14.258, 8.272, 0.767], [9.304, 9.372, 13.119], [7.995, 10.233, 0.075], [6.366, 13.687, 0.262], [14.412, 10.539, 1.784], [14.06, 3.618, 10.183], [7.749, 10.98, 5.664], [3.637, 1.812, 11.165], [13.849, 14.518, 4.684], [6.792, 8.672, 5.216], [0.491, 2.328, 8.526], [12.65, 10.138, 3.541], [4.354, 10.952, 10.809], [13.454, 0.36, 11.852], [8.766, 4.322, 3.434], [1.56, 8.056, 14.82], [12.33, 1.822, 10.164]], "Te": [[1.742, 1.472, 5.696], [4.508, 4.931, 9.254], [6.347, 4.848, 2.539], [7.576, 5.218, 10.921], [9.514, 6.888, 13.982], [0.878, 7.404, 11.152], [6.97, 7.288, 1.18], [3.82, 8.408, 10.513], [3.367, 5.508, 5.178], [14.745, 13.145, 13.772], [1.529, 12.532, 7.248], [5.099, 6.582, 14.164], [6.145, 14.115, 8.84], [0.373, 10.528, 9.371], [6.983, 13.816, 11.424], [5.259, 2.072, 9.044], [3.187, 14.131, 5.432], [2.89, 8.111, 2.102], [4.41, 1.732, 1.445], [2.266, 5.476, 7.745], [12.491, 11.758, 14.639], [9.544, 6.852, 3.353], [2.314, 13.205, 2.3], [1.772, 0.444, 9.893], [8.791, 12.797, 14.818], [14.683, 8.244, 6.578], [10.623, 2.88, 12.34], [1.902, 0.909, 14.158], [10.181, 13.93, 9.595], [12.491, 4.611, 8.283], [7.994, 1.138, 3.479], [14.361, 12.039, 5.574], [13.649, 0.484, 8.01], [1.959, 11.792, 14.847], [8.443, 11.553, 3.164], [7.144, 1.207, 0.524], [13.786, 3.206, 1.513], [12.555, 2.696, 3.993], [10.226, 10.747, 6.455], [1.89, 11.864, 11.206], [6.225, 4.293, 13.24], [5.628, 10.573, 14.003], [4.749, 11.531, 8.231], [11.997, 5.183, 0.712], [8.14, 2.499, 10.752], [10.861, 6.949, 5.817], [5.315, 2.111, 4.098], [13.522, 6.206, 12.586], [10.803, 0.953, 2.197], [14.586, 4.299, 5.584], [9.699, 3.666, 0.92], [8.961, 9.877, 9.124], [1.259, 9.822, 3.655], [10.219, 13.812, 6.737], [4.685, 10.713, 1.717], [11.112, 0.176, 13.093], [2.426, 5.317, 12.17], [11.424, 9.971, 10.356], [1.675, 2.229, 2.961], [12.876, 7.375, 8.509], [11.618, 13.547, 3.574], [14.783, 2.304, 13.064], [12.529, 12.486, 9.708], [5.909, 13.176, 2.837], [4.415, 14.674, 12.548], [13.311, 7.597, 4.211], [7.189, 4.472, 6.193], [13.035, 9.124, 13.584], [3.463, 8.937, 7.572], [1.318, 5.421, 14.763], [4.456, 9.828, 4.898], [11.001, 1.709, 6.814], [7.31, 8.945, 11.493], [10.886, 6.161, 11.549], [10.572, 9.746, 2.063], [8.097, 1.798, 6.493], [6.19, 7.874, 7.702], [8.742, 6.172, 7.777], [14.75, 14.289, 2.176]]}}, "run_times": ["melt and quench on a learned NEP in LAMMPS, and an anneal on PET-MAD-S 1.6, 6 runs (97 to 104 atoms): 726 to 1,762 s each on 4 vCPUs (AMD EPYC, Intel Xeon).", "r²SCAN+rVV10 relaxation in VASP, 6 runs (97 to 104 atoms): 1,094 to 2,967 s each on 16 vCPUs (AMD EPYC, Intel Xeon).", "a step, with no result, 4 runs: 108 to 155 s each on 16 vCPUs (AMD EPYC, Intel Xeon).", "r²SCAN+rVV10 elastic constants in VASP, 6 runs (97 to 104 atoms): 1,020 to 1,921 s each on 16 vCPUs (AMD EPYC, Intel Xeon).", "HSE06 levels in VASP, 4 runs (97 to 104 atoms): 203 to 314 s each on 16 vCPUs (AMD EPYC, Intel Xeon).", "r²SCAN optical spectrum in VASP, 4 runs (97 to 104 atoms): 516 to 975 s each on 16 vCPUs (AMD EPYC, Intel Xeon)."]}